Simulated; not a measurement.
{"formula": "MnCu4Zn15", "space_group": "P4/mmm", "property": "magnetic ground state among collinear orders", "method": {"name": "r²SCAN", "program": "dft", "known_error": "On metals of V to Ni other than oxides and halides in our tests, it told rightly whether a magnet has a net moment or is an antiferromagnet in 82 of 96, made strong magnets' net moments 14% too large on average, and gave moments to 13 of 22 that have no magnetic order. Its competing phases and elements may have used any of our builds. Put on one zero, their energies agreed within 0.13 meV per atom in nine of ten, but about one magnetic run in fifty ended in another state."}, "notes": ["The moments are spins alone, and a site's is that within a sphere whose radius is about 0.4 of its atom's shortest bond.", "A label such as Zn1 counts that element's sites, in the structure's order.", "Moments that are too large can reverse the polarisation's sign, as they do in iron.", "In our tests r²SCAN made most magnetic metals' net moments too large, a few by over half. A weak moment can be several times too large, and even a large one may not be real."], "caution": "Some of these results are doubtful; see the notes after them.", "values": {"magnetic_order": "ferromagnetic", "kind_of_order_is_decided_in_this_method": true, "net_moment_μB_per_formula_unit": 3.07, "magnetisation_T": 0.14, "site_moments_μB": {"Mn": 3.49, "Zn1": -0.08, "Zn5": -0.04}, "spin_polarisation_at_fermi_level_percent": -12, "list_of_orders": [{"order": "parallel spins", "energy_meV_per_magnetic_atom": 0}, {"order": "spins opposed in none of the Mn–Mn pairs at 3.77 Å and all at 18.69 Å", "energy_meV_per_magnetic_atom": 4.9}, {"order": "spins opposed in 1/4 of the Mn–Mn pairs at 3.77 Å and none at 18.69 Å", "energy_meV_per_magnetic_atom": 33}, {"order": "spins opposed in half of the Mn–Mn pairs at 3.77 Å and all at 18.69 Å", "energy_meV_per_magnetic_atom": 49}, {"order": "spins opposed in all of the Mn–Mn pairs at 3.77 Å and none at 18.69 Å", "energy_meV_per_magnetic_atom": 52}]}, "structure": {"cell": {"a": 3.776, "c": 18.597}, "sites": [["Mn", "1a", 0, 0, 0], ["Cu", "2g", 0, 0, 0.2013], ["Cu", "2g", 0, 0, 0.402], ["Zn", "1c", 0.5, 0.5, 0], ["Zn", "2e", 0, 0.5, 0.5], ["Zn", "2h", 0.5, 0.5, 0.2033], ["Zn", "2h", 0.5, 0.5, 0.4002], ["Zn", "4i", 0, 0.5, 0.1034], ["Zn", "4i", 0, 0.5, 0.3016]], "relaxed_in": "r²SCAN", "starting_structure": "a calculated one from the Alexandria database"}, "ground_state": {"method": "r²SCAN", "program": "dft", "energy_above_hull_meV_per_atom": 33}, "notes_on_the_results": {"notes": ["By their coarse meshes of k-points, the list's energies can be several meV off.", "The polarisation is averaged over about 0.1 eV, and is negative since it favours the minority spin.", "This is the lowest state found from seven collinear starts. The list's distances and energies, per Mn, are from rougher runs with fewer k-points, on the structure relaxed from parallel spins. With the full k-points, and relaxed only where that promised a gain, the best other state lies 7.0 meV per Mn higher. The list leaves out further states, from +51 up."]}}